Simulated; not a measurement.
{"formula": "Na3DyBi2Se6", "space_group": "C2/m", "property": "refractive index and optical absorption", "method": {"name": "r²SCAN+rVV10 by independent particles, moved to HSE06's gap, without excitons, local fields, phonons or spin–orbit coupling", "program": "Our DFT code (and our DFT code for the ground state's spin–orbit coupling)", "known_error": "We have no test with 4f electrons held in the core, and in our tests on 54 other crystals with direct gaps over 1.2 eV, it missed the refractive index measured below the gap by 3% on average."}, "notes": ["If p, d or f levels of Bi form a band edge, spin–orbit coupling mixes them, which can brighten a weak or forbidden transition, though not one that parity forbids. The 4f electrons of Dy are held in the core, so every transition from or to them is missing, and the real crystal can absorb light below these onsets.", "The onsets share the error of HSE06's gap. In our tests on 56 compounds of Tl, Pb or Bi, HSE06 without spin–orbit coupling missed the measured gap by 0.5 eV on average, and was usually too wide.", "Coordinates of k are in the reciprocal axes of the conventional cell.", "The remaining notes are on the crystal's structure and ground state.", "Dy is calculated as trivalent, with its 4f electrons held in the core, so their moment and levels are left out. Its PAW file is pslibrary's, regenerated with an added f projector that was set by agreement with VASP.", "Without spin–orbit coupling, the gap in r²SCAN+rVV10 of a compound of Pb, Bi or Po can be far wider than the real one, as it is in PbTe and Bi₂Te₃.", "With spin–orbit coupling a gap in r²SCAN+rVV10 is usually too narrow, so it needn't be nearer the real one than the gap without."], "values": {"refractive_index_at_long_wavelengths": 2.86, "electronic_permittivity": 8.21, "refractive_index_at_589_nm": 3.23, "refractive_index_at_589_nm_by_polarisation": {"perpendicular to the ab plane": 2.98, "along a": 3.35, "along b": 3.36}, "birefringence_at_long_wavelengths": 0.237, "birefringence_at_589_nm": 0.375, "abbe_number": null, "onset_of_direct_absorption_at_1_per_μm_eV": 2.89, "onset_above_band_gap_eV": 0.5, "onset_of_direct_absorption_at_10_per_μm_eV": 2.97, "direct_absorption_at_589_nm_per_μm": 0, "efficiency_of_an_ideal_solar_cell_0.5_μm_thick_by_direct_absorption_percent": 5.7}, "structure": {"cell": {"a": 7.212, "b": 12.491, "c": 7.321, "beta": 109.18}, "sites": [["Na", "2a", 0, 0, 0], ["Na", "4g", 0, 0.3278, 0], ["Dy", "2d", 0, 0.5, 0.5], ["Bi", "4h", 0, 0.166, 0.5], ["Se", "4i", 0.2534, 0, 0.7393], ["Se", "8j", 0.2424, 0.3368, 0.738]], "relaxed_in": "r²SCAN+rVV10", "starting_structure": "a calculated one from the Alexandria database"}, "ground_state": {"method": "r²SCAN+rVV10", "program": "Our DFT code, and our DFT code for spin–orbit coupling", "energy_above_hull_meV_per_atom": 3, "magnetic_order_without_4f_moments": "none"}, "notes_on_the_results": {"notes": ["Every transition is moved up by 0.28 eV, which makes the least direct gap 2.66 eV, as in HSE06. The band gap in HSE06 is 2.39 eV, and without phonons nothing is absorbed between the two.", "The transition across r²SCAN+rVV10's least direct gap, at the zone-boundary point k = (0, 0, 0.5), is forbidden or nearly so: its Kane energy 2|p|²/m is under 0.01 eV. The first transition at that point whose mean Kane energy is 1 eV or more lies 0.37 eV higher.", "The polarisations' onsets lie close together: their spread, from where one reaches 1 per μm to where all do, is 0.03 eV.", "Up to 10 eV, the mean ε₂, smoothed by 0.1 eV, has peaks of 19 at 4.1 eV and 6.2 at 6.7 eV.", "The mean index rises by 0.3966 from 656 to 486 nm, for an Abbe number of 5.6, which doesn't count, since the crystal absorbs at or near those wavelengths.", "The mean indices, the absorption, its onsets and the efficiency are from n and k averaged over the three principal polarisations, whose permittivities are the eigenvalues of the complex tensor. The electronic permittivity is the mean of those eigenvalues in the static limit, and so needn't be the mean index squared.", "Sunlight (AM1.5G) offers 7.6 mA/cm² above the band gap of 2.39 eV, of which a film 500 nm thick on a mirror, with no reflection at its front, absorbs 3.0 by direct transitions. With only the radiative loss of a perfect absorber with that gap, a film's efficiency would be 5.7%.", "Spin–orbit coupling, which is left out, narrows the least direct gap by an estimated 0.62 eV, and may move the onsets by as much. The absorption at 589 nm could then be much stronger. A solar cell's efficiency could be far from this one. That estimate is from r²SCAN's gaps with and without the coupling, in our DFT code.", "The remaining notes are on the crystal's structure and ground state.", "The earlier builds can't add it with PAW files that hold 4f electrons in the core. The two runs' gaps are 1.50 eV with the coupling and 2.13 eV without it, and the gap that is given adds that change to the ground state's own."]}, "run_times": {"this_property": ["Our DFT code, HSE06 single point with band energies (12 atoms, 36 k-points, bands at 7 k-points): 2.6 min on 16 vCPUs (Intel Xeon).", "Our DFT code, r²SCAN+rVV10 single point with independent-particle optics (12 atoms, 63 k-points, 144 bands, k·p interpolation between the k-points): 73 s on 4 vCPUs (Intel Xeon).", "Our DFT code, r²SCAN+rVV10 single point with independent-particle optics (12 atoms, 63 k-points, 1 k-point for the optics, 27 empty bands): 38 s on 4 vCPUs (Intel Xeon).", "Together these used 48 vCPU-minutes."]}}